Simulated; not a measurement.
{"formula": "NbFeAl", "space_group": "Amm2", "property": "magnetic ground state among collinear orders", "method": {"name": "r²SCAN", "program": "dft", "known_error": "On metals of V to Ni other than oxides and halides in our tests, it told rightly whether a magnet has a net moment or is an antiferromagnet in 82 of 96, made strong magnets' net moments 14% too large on average, and gave moments to 13 of 22 that have no magnetic order. Its competing phases and elements may have used any of our builds. Put on one zero, their energies agreed within 0.13 meV per atom in nine of ten, but about one magnetic run in fifty ended in another state."}, "notes": ["The moments are spins alone, and a site's is that within a sphere whose radius is about 0.4 of its atom's shortest bond.", "A label such as Nb1 counts that element's sites, in the structure's order.", "The polarisation is averaged over about 0.1 eV.", "Moments that are too large can reverse the polarisation's sign, as they do in iron.", "r²SCAN puts the magnetic metals Cr, Fe and Co too low in energy beside many of their compounds, so one that has been made can seem unstable, most of all where that element is among its competing phases.", "In our tests r²SCAN made most magnetic metals' net moments too large, a few by over half. A weak moment can be several times too large, and even a large one may not be real."], "caution": "Some of these results are doubtful; see the notes after them.", "structure": {"cell": {"a": 8.182, "b": 4.982, "c": 8.55}, "sites": [["Nb", "4c", 0.1846, 0, 0], ["Nb", "4c", 0.3086, 0, 0.3312], ["Fe", "2a", 0, 0, 0.4962], ["Fe", "2b", 0.5, 0, 0.8306], ["Fe", "4d", 0, 0.2401, 0.2546], ["Al", "4c", 0.2423, 0, 0.6717], ["Al", "4e", 0.5, 0.244, 0.0761]], "relaxed_in": "r²SCAN", "starting_structure": "a calculated one from the Materials Project"}, "values": {"magnetic_order": "ferrimagnetic", "kind_of_order_is_decided_in_this_method": true, "net_moment_μB_per_formula_unit": 0.97, "magnetisation_T": 0.26, "site_moments_μB": {"Nb1": -0.22, "Fe1": 2.43, "Fe2": -2.35, "Fe3": 2.36}, "spin_polarisation_at_fermi_level_percent": 25, "list_of_orders": [{"order": "the ground state's order (spins opposed in none of the Fe1–Fe3 pairs at 2.38 Å, none at 2.56 Å and all of the Fe2–Fe3 pairs at 4.34 Å)", "energy_meV_per_magnetic_atom": -34}, {"order": "spins opposed in none of the Fe1–Fe3 pairs at 2.38 Å, none at 2.56 Å and half of the Fe2–Fe3 pairs at 4.34 Å", "energy_meV_per_magnetic_atom": -11.0}, {"order": "parallel spins", "energy_meV_per_magnetic_atom": 0}, {"order": "spins opposed in all of the Fe1–Fe3 pairs at 2.38 Å, none at 2.56 Å and none of the Fe2–Fe3 pairs at 4.34 Å", "energy_meV_per_magnetic_atom": 89}]}, "ground_state": {"method": "r²SCAN", "program": "dft", "energy_above_hull_meV_per_atom": 3}, "notes_on_the_results": {"notes": ["By their coarse meshes of k-points, the list's energies can be several meV off.", "Spins are parallel out to 4.31 Å, and opposed in all of the Fe2–Fe3 pairs at 4.34 Å and in none of the Fe1–Fe1 pairs at 4.95 Å.", "This is the lowest state found from 22 collinear starts. The list's distances and energies, per Fe, are from rougher runs with fewer k-points, on the structure relaxed from parallel spins. With the two compared states relaxed and with the full k-points, this state lies 37 meV per Fe below parallel spins. The list leaves out further states, from +57 up."]}}